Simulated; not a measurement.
{"formula": "Sm2ReO5", "space_group": "P4/n", "property": "large polarons", "method": {"name": "r²SCAN, by Fröhlich's model and Feynman's solution of it, from the band masses, the Born charges and the vibrations at Γ", "program": "our DFT code", "known_error": "In our tests on six simple semiconductors and halides, the electrons' coupling lay within 20% of the value that follows from measurements in five (listed by Devreese, arXiv:cond-mat/0004497) and was half of it in CuCl (whose measured phonon we took from memory), and holes, edges of d or f bands and compounds of Pb, Bi or Po weren't tested; none of those tests used our PAW files with 4f in the core."}, "notes": ["Spin–orbit coupling is left out. Where an edge is made of the levels of Re, other than s levels, it can change that carrier's mass severalfold, and the other values change with the mass.", "With 4f held in the core, the band edges are those of the other electrons, and the real crystal may have a 4f level between them.", "Masses are in electron masses, at the polar phonons' energy from each band edge, and α is the Fröhlich coupling. The model leaves out short-range forces, which can trap a carrier whatever its α.", "The remaining notes are on the crystal's structure and ground state.", "Sm is calculated as trivalent, with its 4f electrons held in the core, so their moment and levels are left out. Its PAW file is pslibrary's, regenerated with an added f projector that was set by agreement with VASP.", "Sm's empty 4f level may really lie below the conduction band, and narrow the gap.", "The gap in r²SCAN is typically 20 to 30% too narrow, by our tests.", "With spin–orbit coupling a gap in r²SCAN is usually too narrow, so it needn't be nearer the real one than the gap without.", "The ground state's values with spin–orbit coupling are our DFT code's without it, plus the changes that VASP finds in r²SCAN, since our DFT code can't add it with our PAW files that hold 4f electrons in the core."], "caution": "Some of these results are doubtful; see the notes after them.", "values": {"electron_frohlich_coupling": 2.42, "electron_polaron_binding_meV": 137, "electron_polaron_mass_m_e": 1.8, "hole_frohlich_coupling": 3.56, "hole_polaron_binding_meV": 212, "hole_polaron_mass_m_e": 6.4, "mean_longitudinal_polar_phonon_meV": 56}, "structure": {"origin_choice": 2, "cell": {"a": 8.633, "c": 5.76}, "sites": [["Sm", "8g", 0.0996, 0.6078, 0.2495], ["Re", "2c", 0.25, 0.25, 0.1537], ["Re", "2c", 0.25, 0.25, 0.5411], ["O", "2a", 0.25, 0.75, 0], ["O", "2b", 0.25, 0.75, 0.5], ["O", "8g", 0.0504, 0.3411, 0.1005], ["O", "8g", 0.0507, 0.1605, 0.6029]], "relaxed_in": "r²SCAN", "starting_structure": "a calculated one from the Materials Project"}, "ground_state": {"method": "r²SCAN", "program": "our DFT code", "energy_above_hull_meV_per_atom": 0, "magnetic_order_without_4f_moments": "none"}, "notes_on_the_results": {"notes": ["ε∞ is 5.03 and ε₀ is 18.1, and 1/ε∞ − 1/ε₀, as a mean over directions, is 0.143. The longitudinal polar modes that screen most lie between 22 and 89 meV. One mean stands for them only roughly.", "Electrons, at Z: the conductivity mass is 1.1, and α uses ⟨√m⟩² = 1.1. Summed over the polar modes, α is 2.42, and with a mean phonon of 55 meV the length √(ħ/2mω) is 8.1 Å. The polaron is bound by 137 meV, and its mass is 1.8.", "Holes, at Z: the conductivity mass is 2.4, and α uses ⟨√m⟩² = 2.4, over 2 bands. Summed over the polar modes, α is 3.56, and with a mean phonon of 56 meV the length √(ħ/2mω) is 5.4 Å. The polaron is bound by 212 meV, and its mass is 6.4. With the band's anisotropy, the coupling adds to the polaron's mass, to first order, as α = 4.36 would in a round band. The bands' mixing, which is left out, would make the polaron heavier. By direction and band, the masses run from about 1.3 to 14 or more, so one mass stands for them only roughly. So heavy a carrier, with so short a length, may really be a small polaron, which this model doesn't describe. The band is no ellipsoid, and by a rough estimate its warping could change the polaron's mass by a tenth to a fifth.", "Each band within 0.12 eV of an edge is calculated out to 0.4 Å⁻¹ from it, and interpolated smoothly between the calculated directions. The conductivity mass is from the carriers' mean squared speed in those bands, by Boltzmann's weights. Their kT is set to two fifths of the phonons' energy, so that a parabolic band's current would be carried at that energy.", "For the coupling and the range of masses, a band is taken as a parabola in each direction, which understates α and the polaron's mass where it flattens further out. Where it doesn't reach the phonons' energy, the parabola is fitted where it comes nearest to that, and is rough. In the coupling, a split-off band counts by its Boltzmann factor at 300 K, or is left out if it's over 0.04 eV away and flat in some direction. A polaron's mass is the conductivity mass times the factor that Feynman's whole solution gives for the ellipsoid that best fits its band.", "With so narrow a calculated gap, ε∞ and a light band's mass can be far off, and the polarons' values with them.", "The remaining notes are on the crystal's structure and ground state.", "The ground state's band edges weren't searched for again with spin–orbit coupling, so its gap with that may be too wide."]}, "run_times": {"this_property": ["Our DFT code, r²SCAN DFPT Γ-point phonons, permittivity and Born charges with their ground state (32 atoms, 54 k-points, 96-point k-mesh for the field's response in a reduced basis): 2.3 h on 16 vCPUs (Intel Xeon).", "Our DFT code, r²SCAN single point with band energies (32 atoms, 24 k-points, bands at 49 k-points): 29 s on 16 vCPUs (Intel Xeon).", "Our DFT code, r²SCAN single point with band energies (32 atoms, 24 k-points, bands at 5 k-points): 26 s on 4 vCPUs (Intel Xeon).", "Our DFT code, r²SCAN single point with band energies (32 atoms, 24 k-points, bands at 169 k-points): 59 s on 16 vCPUs (Intel Xeon).", "Together these used 37 vCPU-hours."]}}